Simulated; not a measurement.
{"formula": "CaBi4Si3O13", "space_group": "P6_3", "property": "lattice thermal conductivity", "of": {"temperature_K": 600}, "method": {"name": "the phonons' Boltzmann equation with three-phonon, four-phonon and isotope scattering, and wave-like tunnelling between branches, on forces from r²SCAN", "program": "The DFT code, phono3py 4.13 and FourPhonon 1.3, with our own scripts for the force constants", "known_error": "In our tests near 300 K, some in PBEsol, crystals that were too anharmonic for this method or had imaginary modes came out at 0.3 to 4 times the measured value."}, "notes": ["The crystal is taken as perfectly ordered, and any mixing of its elements on one kind of site, as in a solid solution, would usually lower the conductivity, and greatly if their masses differ widely.", "An element's sites are numbered in the order in which the structure lists them.", "Wavevectors q are in the reciprocal axes of the conventional cell.", "The vibrations are calculated without spin–orbit coupling, which can shift them with such heavy atoms.", "The remaining notes are on the crystal's structure and ground state.", "With spin–orbit coupling a gap in r²SCAN is usually too narrow, so it needn't be nearer the real one than the gap without."], "caution": "Some of these results are doubtful; see the notes after them.", "values": {"conductivity_W_per_m_K": null}, "structure": {"cell": {"a": 9.638, "c": 7.073}, "sites": [["Ca", "2b", "1/3", "2/3", -0.0031], ["Bi", "2b", "1/3", "2/3", 0.4762], ["Bi", "6c", 0.0167, 0.2409, 0.7284], ["Si", "6c", 0.0259, 0.6194, 0.7608], ["O", "2a", 0, 0, 0.1712], ["O", "6c", 0.0759, 0.7428, 0.9411], ["O", "6c", 0.0928, 0.7469, 0.5828], ["O", "6c", 0.1272, 0.5265, 0.7651], ["O", "6c", 0.1649, 0.5032, 0.2512]], "relaxed_in": "r²SCAN", "starting_structure": "a guess, made by putting other elements into another crystal's structure, and relaxing or resizing it with learned potentials"}, "ground_state": {"method": "r²SCAN", "program": "dft", "energy_above_hull_meV_per_atom": 9, "magnetic_order": "none"}, "notes_on_the_results": {"notes": ["The conductivity isn't settled, since at 600 K the calculated widths of its phonons are on average 15.8% of their frequencies, counting none as over 100%, and we trust this perturbation theory only up to 8%. Without four-phonon scattering, whose calculated rates are unsure once they are so high, the mean width would be 8.6%. The fitted force constants give no imaginary phonon.", "The solution itself came to 0.96 W/(m K), as a mean over directions. That and the figures below may be far off, and count as no values. In our tests, crystals that were too anharmonic mostly came out at 0.4 to 0.9 times their measured conductivities, but CuI at 4 times. The force constants were fitted to the forces in 48 randomly displaced supercells, with Born charges found by perturbation theory with r²SCAN.", "By direction, the solution came to 1.03 W/(m K) in the plane of a and b, and 0.83 along c.", "The heat capacity is 2.77 MJ/(m³ K). In displacements as large as classical thermal motion's, the cubic forces are 20% of the harmonic ones. The strongest bonds set that figure, which says little of a loosely held atom. Over all the modes, most of which carry little heat, the phonons' widths are on average 15.8% of their frequencies, and would be 8.6% without four-phonon scattering. Four-phonon collisions make 40% of the scattering of those that carry the heat.", "Half of the heat is carried by phonons below 44 cm⁻¹, and nine tenths below 516, in a spectrum that reaches 1016 and whose widest gap runs from 571 to 826. Half is carried by free paths of over 1.3 nm, in modes that hold 0.57% of the heat capacity. Half is carried by phonons that are faster than 1.9 km/s, and half by those that live longer than 0.75 ps. These medians follow whichever modes still carry the heat, so more scattering can raise them.", "By frequency, in steps of 100 cm⁻¹ from zero, the shares of the heat are 67, 8, 5, 5, 5, 2, 0, 0 and 3%, with 5% above 900. By branch, counted from the lowest at each wavevector, the first 6 carry 15, 33, 9, 1, 1 and 1%, and the other 120 together 41%.", "These are the 8 modes with the largest shares of the heat on this mesh of 125 wavevectors, each with its number of equivalent wavevectors, its frequency, speed and lifetime, and their joint share: branch 2 at q = (1/5, 0, 1/5), ×12, 32 cm⁻¹, 2.2 km/s, 3.2 ps, 12.8%; branch 2 at q = (1/5, 0, 0), ×6, 22 cm⁻¹, 2.4 km/s, 4.6 ps, 9.8%; branch 1 at q = (1/5, 0, 1/5), ×12, 29 cm⁻¹, 1.9 km/s, 1.6 ps, 4.8%; branch 2 at q = (0, 0, 1/5), ×2, 23 cm⁻¹, 2.4 km/s, 4.4 ps, 4.3%; branch 3 at q = (1/5, 0, 0), ×6, 36 cm⁻¹, 3.8 km/s, 0.69 ps, 3.7%; branch 3 at q = (0, 0, 1/5), ×2, 45 cm⁻¹, 3.9 km/s, 1.4 ps, 3.7%; branch 1 at q = (1/5, 0, 0), ×6, 19 cm⁻¹, 2.3 km/s, 1.8 ps, 3.6%; branch 1 at q = (0, 0, 1/5), ×2, 21 cm⁻¹, 2.0 km/s, 2.9 ps, 2.1%. The modes nearest Γ also stand for the longer waves that the mesh misses, so their shares, and those of the lowest frequencies, depend on the mesh. The four-phonon rates are sampled at random, so the lifetime and share of a mode that is scattered mostly that way can be far off.", "It would be 15% higher without four-phonon scattering, the same with one isotope of each element, and the same by relaxation times, which treat every collision as resisting the flow. Tunnelling between modes gives 85% of it, or 0.81 W/(m K), which is left out of the shares of the heat above. Our own correction for the longest sound waves, which phono3py's mesh samples poorly, gives 3% of the conductivity. In grains of 100 nm, whose walls scatter every phonon, it is 0.95 W/(m K), or 99% as much. That includes 0.81 W/(m K) of tunnelling, which was calculated again with the walls' scattering added to the modes' widths. Of the heat in those grains, tunnelling aside, half is carried below 44 cm⁻¹ and nine tenths below 547, and the lowest three branches carry 54%. With tunnelling, the conductivity within such a grain is 1.02 W/(m K) along a, 1.02 along b and 0.82 along c. Tunnelling isn't calculated again for the mean values without four-phonon scattering and with one isotope of each element, but is held at 0.81 W/(m K).", "By the fitted force constants, the lowest optical mode at Γ is 38 cm⁻¹, with 47% of its kinetic energy on Bi (31% on Bi1 and 17% on Bi2), 37% on O (14% on O2 and 11% on O3) and 12% on Ca; and the lowest mode of the waves that double the cell, at M, is 34 cm⁻¹, with 69% of its kinetic energy on Bi (45% on Bi2 and 24% on Bi1) and 26% on O. Under 40 cm⁻¹ the fit can be off by tens of cm⁻¹, and can hide a weak instability. A mode can be low because its atoms are heavy, so these shares needn't show which atom is held most loosely.", "At 600 K its phonons are strongly damped. Heat then also shifts their frequencies, which is left out, and can change the value by a third or more.", "A separate calculation of its harmonic spectrum, by frozen waves, found no imaginary mode at its own wavevectors.", "The remaining notes are on the crystal's structure and ground state.", "The ground state's band edges weren't searched for again with spin–orbit coupling, so its gap with that may be too wide.", "Without spin–orbit coupling, a wide gap in r²SCAN of an oxide of Bi is typically within about 10% of the measured edge of absorption."]}, "run_times": {"this_property": ["Drawing of randomly displaced supercells: 5 s on 4 vCPUs (AMD EPYC).", "r²SCAN single point, 52 runs: from 8 s (126 atoms, 2 k-points) to 77 s (210 atoms, 2 k-points) on 16 vCPUs, summing to 29 min.", "r²SCAN DFPT permittivity and Born charges with their ground state (42 atoms, 36 k-points, further k-points of its own for the field's response): 1.7 min on 16 vCPUs (Intel Xeon).", "phono3py and FourPhonon, phonon Boltzmann transport with three-phonon scattering and randomly sampled four-phonon processes, after a fit of force constants to given forces (42 atoms, 125 three-phonon q-points): 6.7 min on 16 vCPUs (AMD EPYC).", "Together these used 10 vCPU-hours."]}}